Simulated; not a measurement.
{"formula": "CaAg2Ge", "space_group": "Cm", "property": "band gap", "method": {"name": "HSE06, without phonons or spin–orbit coupling", "program": "dft", "known_error": "In our tests HSE06 closed several narrow gaps, of up to 0.3 eV, and an optical one of 0.75 eV. A zero can also be false where the real crystal has a lower symmetry."}, "structure": {"cell": {"a": 10.362, "b": 4.486, "c": 7.177, "beta": 92.03}, "sites": [["Ca", "2a", 0, 0, 0], ["Ca", "2a", 0.1591, 0, 0.5217], ["Ag", "2a", 0.2863, 0, 0.983], ["Ag", "2a", 0.443, 0, 0.2997], ["Ag", "2a", 0.4675, 0, 0.6838], ["Ag", "2a", 0.7233, 0, 0.2219], ["Ge", "2a", 0.6996, 0, 0.8333], ["Ge", "2a", 0.8611, 0, 0.556]], "relaxed_in": "r²SCAN", "starting_structure": "a calculated one from the Alexandria database"}, "values": {"band_gap_eV": 0.0}, "ground_state": {"method": "r²SCAN", "program": "dft", "energy_above_hull_meV_per_atom": 94, "band_gap_eV": 0.0, "magnetic_order": "none"}, "run_times": {"this_property": ["HSE06 single point with band energies (8 atoms, 108 k-points, bands at 10 k-points): 45 s on 16 vCPUs (Intel Xeon)."]}}